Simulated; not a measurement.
{"formula": "HfReSi", "space_group": "P-62m", "property": "plasma frequency and Fermi velocity", "method": {"name": "r²SCAN", "program": "The DFT code and BoltzTraP2 26.3.1", "known_error": "In our tests on 28 metals, its plasma frequencies missed the measured ones by 13% in the median and were mostly too high, most of all in the magnets Fe and FeSn, at 1.7 and 2.6 times the measured."}, "notes": ["BoltzTraP2 interpolated the bands from 294 irreducible k-points. The sums over the Fermi surface are at 300 K, without spin–orbit coupling. The plasma frequency is Drude's, unscreened. All electrons are taken to have one mean free path λ, which isn't calculated. Correlations that make electrons heavier are left out."], "values": {"plasma_frequency_eV": 2.36, "rms_fermi_velocity_1e5_m_per_s": 3.95, "resistivity_times_mean_free_path_1e-16_ohm_m2": 36.5, "lowest_plasma_frequency_eV": 1.8, "highest_plasma_frequency_eV": 3.19, "resistivity_times_mean_free_path_along_best_axis_1e-16_ohm_m2": 20.1, "resistivity_times_mean_free_path_along_worst_axis_1e-16_ohm_m2": 61.3}, "structure": {"cell": {"a": 6.936, "c": 3.382}, "sites": [["Hf", "3f", 0.4027, 0, 0], ["Re", "3g", 0.7445, 0, 0.5], ["Si", "1a", 0, 0, 0], ["Si", "2d", "1/3", "2/3", 0.5]], "relaxed_in": "r²SCAN", "starting_structure": "a calculated one from the Materials Project"}, "ground_state": {"method": "r²SCAN", "program": "dft", "energy_above_hull_meV_per_atom": 0, "magnetic_order": "none"}, "notes_on_the_results": {"notes": ["The plasma frequency is 1.80 eV in the ab plane and 3.19 along c, with a root mean square of 2.36. On their own k-mesh, these sums have 0.21 states per eV and atom at the Fermi level.", "The resistivity times λ is 61.3 × 10⁻¹⁶ Ω m² in the ab plane and 20.1 along c, with a harmonic mean of 36.5."]}, "run_times": {"this_property": ["r²SCAN single point with band energies, 5 runs (9 atoms, 432 k-points): from 23 s (bands at 140 k-points) to 73 s (bands at 320 k-points) on 4 vCPUs, summing to 3.2 min.", "BoltzTraP2, band interpolation and Boltzmann transport, 3 runs (9 atoms): from 3 s (3 bands, 64 irreducible k-points) to 4 s (4 bands, 140 irreducible k-points) on 4 vCPUs (Intel Xeon), summing to 10 s.", "Together these used 14 vCPU-minutes."]}}